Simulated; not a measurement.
{"formula": "VNi3Zn2", "space_group": "P4/mmm", "property": "Bader charges", "method": {"name": "r²SCAN, with Bader's analysis of the density", "program": "our DFT code", "known_error": "In our tests on over 100 crystals, our DFT code's and VASP's mean charges of an element differed by 0.01 e in the median, and by about 0.3 e at most, in perchlorates, where our DFT code's match a calculation with all the electrons."}, "notes": ["Sites are numbered by element in the order of the structure's list, and are given only where an element's atoms differ by 0.05 e or more.", "A Bader charge is not an oxidation state: in a salt it's usually smaller, and in an alloy it also counts how the atoms share the space.", "Our own script averages the atoms' charges, and gives any maximum of the density on a bond between two like atoms of a non-metal or metalloid to those atoms.", "Electrons between the atoms, as in an electride, count as an atom's unless the density has a maximum there."], "structure": {"cell": {"a": 2.59, "c": 10.359}, "sites": [["V", "1a", 0, 0, 0], ["Ni", "1d", 0.5, 0.5, 0.5], ["Ni", "2h", 0.5, 0.5, 0.1685], ["Zn", "2g", 0, 0, 0.3363]], "relaxed_in": "r²SCAN", "starting_structure": "a calculated one from the Alexandria database"}, "values": {"mean_charges_e": {"V": 0.88, "Ni": -0.43, "Zn": 0.2}, "charges_of_unlike_sites_e": {"Ni1": -0.22, "Ni2": -0.53}, "mean_basin_volumes_Å3": {"V": 10.1, "Ni": 12.4, "Zn": 11.2}}, "ground_state": {"method": "r²SCAN", "program": "our DFT code", "energy_above_hull_meV_per_atom": 12, "magnetic_order": "none"}, "run_times": {"this_property": ["Our DFT code, r²SCAN single point with Bader charges (6 atoms, 1,200 k-points): 19 s on 4 vCPUs (AMD EPYC)."]}}